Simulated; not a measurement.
{"formula": "TbNbO4", "space_group": "C2/c", "property": "surface energy and band edges", "of": {"face": "(0 1 0)", "termination": "2 O, with Tb at 0.90 Å beneath it as cut"}, "method": {"name": "r²SCAN on a slab, with HSE06 for the band edges that are marked so", "program": "our DFT code", "known_error": "In our tests on ten faces, ionisation energies were on average 0.4 eV off in HSE06 and 0.8 in r²SCAN, and up to 1.1 and 1.7 too low (MgO), and seven faces' affinities 0.3 and 0.4 eV off on average, and up to 0.9 and 1.2; the surface energy is untested."}, "notes": ["The cut breaks 14.8 Tb–O (2.38 Å) bonds per nm², for the two new faces together.", "The band edges leave out the 4f levels of Tb, which may really lie in the gap and set the ionisation energy or the affinity.", "The slab is bare and stoichiometric. A learned potential (PET-OMat) chose its cut and starting positions, from which r²SCAN relaxed it, with its middle held. A reconstruction may have been missed.", "The remaining notes are on the crystal's structure and ground state.", "Tb is calculated as trivalent, with its 4f electrons held in the core, so their moment and levels are left out. Its PAW file is pslibrary's, regenerated with an added f projector that was set by agreement with VASP.", "Tb's filled 4f level can really lie above the anions' bands, and narrow the gap greatly.", "The gap in r²SCAN is usually too narrow, unless a real 4f level lies inside it."], "structure": {"cell": {"a": 7.106, "b": 11.018, "c": 5.104, "beta": 131.81}, "sites": [["Tb", "4e", 0, 0.1284, 0.25], ["Nb", "4e", 0, 0.6081, 0.25], ["O", "8f", 0.1593, 0.2898, 0.6612], ["O", "8f", 0.2466, 0.4675, 0.1997]], "relaxed_in": "r²SCAN", "starting_structure": "a calculated one from the Materials Project", "slab": {"atoms": 36, "thickness_A": 16.5, "surface_cell": {"a": 5.1, "b": 5.31, "gamma": 94.0}}}, "values": {"surface_energy_J_per_m2": 0.84, "ionisation_energy_eV": 7.65, "electron_affinity_eV": 3.49, "ionisation_energy_hse06_eV": 8.4, "electron_affinity_hse06_eV": 3.15, "gap_at_face_eV": 4.16, "tensile_surface_stress_averaged_over_directions_N_per_m": 1.2, "outer_atoms_move_out_from_slab_middle_A": {"O": -0.03}}, "ground_state": {"method": "r²SCAN", "program": "our DFT code", "energy_above_hull_meV_per_atom": 0, "magnetic_order_without_4f_moments": "none"}, "repeats": [{"of": "a slab", "report": ["VASP repeated this slab, with its atoms where our DFT code left them. Its figures, with our DFT code's in brackets, are: surface energy 0.82 J/m² (0.84 J/m²); surface stress 1.2 N/m (1.2 N/m); ionisation energy 7.64 eV (7.65 eV); electron affinity 3.50 eV (3.49 eV).", "Its runs were for 2 slabs together.", "The f projector that our DFT code uses for Tb was set by agreement with VASP, so the two codes aren't wholly independent here."]}], "run_times": {"this_property": ["The learned potential PET-OMat, first guess at the structure, which DFT may not use (12 atoms): 10 s on 4 vCPUs (AMD EPYC).", "The learned potential PET-OMat, screening and relaxations of candidate slabs, 3 runs (at most 128 atoms): from 73 s (1 face) to 7.2 min (14 faces) on 16 vCPUs, summing to 10 min.", "Our DFT code, r²SCAN relaxation in a fixed cell, 6 runs (cell with vacuum): from 22 s (24 atoms, 16 k-points, 5 steps) to 45 s (36 atoms, 16 k-points, 7 steps) on 16 vCPUs (Intel Xeon), summing to 3.6 min.", "Our DFT code, r²SCAN single point, 7 runs: from 15 s (12 atoms, 80 k-points) to 39 s (36 atoms, 6 k-points, cell with vacuum) on 4 vCPUs (Intel Xeon), summing to 3.0 min.", "Our DFT code, r²SCAN single point, 5 runs (16 k-points, cell with vacuum): from 9 s (36 atoms) to 43 s (60 atoms) on 16 vCPUs, summing to 1.9 min.", "Our DFT code, r²SCAN single point with band energies, 3 runs (16 k-points, cell with vacuum): from 33 s to 65 s (both of those: 60 atoms, bands at 29 k-points) on 16 vCPUs, summing to 2.4 min.", "Our DFT code, r²SCAN single point with band energies, 2 runs (12 atoms, 45 k-points, bands at 1 k-point): 9 to 10 s each on 4 vCPUs (Intel Xeon).", "Our DFT code, HSE06 single point with band energies (12 atoms, 45 k-points, bands at 6 k-points): 55 s on 16 vCPUs (Intel Xeon).", "Our DFT code, HSE06 single point, 3 runs (cell with vacuum): from 2.2 min (24 atoms, 9 k-points) to 6.2 min (36 atoms, 6 k-points) on 16 vCPUs (Intel Xeon), summing to 14 min.", "Together these used 8.9 vCPU-hours.", "These runs were for 3 cuts of its faces together."]}}